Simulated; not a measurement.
{"formula": "ZnP2O6", "space_group": "C2/c", "property": "vacancy", "of": {"defect": "P vacancy", "charge": 0}, "method": {"name": "r²SCAN supercell, relaxed in a fixed cell", "program": "dft", "known_error": "In 25 pure metals the vacancy's energy was 0.3 eV from the measured one on average and up to 1.1 eV off, and five vacancies other than O's in compounds with a gap were 0.2 to 1.1 eV too low; no alloy or metallic compound was checked, and of magnetic compounds only two oxides, whose O vacancies were 0.3 and 0.9 eV too high."}, "notes": ["It is in a supercell of 108 atoms that repeats every 10.2 Å.", "In the compound the chemical potential of P is at most its element's, and wherever it is lower, the vacancy costs less by as much.", "Only the neutral defect was calculated, though in a crystal with a gap a charged one may cost less.", "The remaining notes are on the crystal's structure and ground state.", "The gap in r²SCAN is typically 20 to 30% too narrow, by our tests."], "structure": {"cell": {"a": 9.752, "b": 8.874, "c": 4.982, "beta": 108.44}, "sites": [["Zn", "4e", 0, 0.117, 0.25], ["P", "8f", 0.2132, 0.4101, 0.241], ["O", "8f", 0.125, 0.0734, 0.6578], ["O", "8f", 0.148, 0.494, 0.4584], ["O", "8f", 0.1495, 0.2571, 0.191]], "relaxed_in": "r²SCAN", "starting_structure": "a measured one from the Crystallography Open Database"}, "values": {"formation_energy_with_its_atom_put_in_its_element_eV": 11.28, "the_same_with_no_atom_moved_eV": 15.49, "element_as": "black P (space group Cmce; measured enthalpies usually start from red P or else from white P, which lies higher)", "change_of_net_moment_muB": 1.0}, "ground_state": {"method": "r²SCAN", "program": "dft", "energy_above_hull_meV_per_atom": 0, "magnetic_order": "none"}, "notes_on_the_results": {"notes": ["Relaxing moves the nearest atoms: 4 O by between 0.69 Å inwards and 0.27 Å outwards. That counts only the distance from the site, and the whole move is up to 1.91 Å. The distances that shorten by 0.4 Å or more, to under 3.6 Å, are 1 O–O from 2.57 to 1.20 Å, 1 O–O from 2.52 to 1.73 Å, 1 O–P from 3.25 to 2.68 Å, 1 O–Zn from 3.66 to 3.20 Å, 1 O–Zn from 4.48 to 3.43 Å, 1 O–P from 4.07 to 3.34 Å and 7 more, which may include new bonds.", "The crystal's gap in r²SCAN is 5.71 eV, and the vacancy leaves 4.0 electrons in it, about 1.1 eV above the valence band, and 2.0 empty states in it, about 2.5 eV above the valence band, and 1.0 empty states in it, about 2.9 eV above the valence band. Further filled levels lie up to about 0.2 eV above the valence band.", "A learned potential (PET-OMat) gave DFT its first guess. It also pushed the atoms around this vacancy to look for other minima, and the lowest that it reached in that way led DFT to a higher form. Ten further starting structures for DFT had a new bond or two between the vacancy's anions, or one anion moved into the empty site. One of the second kind gave the lowest form. Also relaxed: the same site from a pushed guess, 0.03 eV higher (its largest move is O's 1.28 Å, its shortest new contact is O–O at 1.20 Å and its highest filled level lies about 1.1 eV above the valence band); the same site from a starting structure with bonded anions, 0.20 eV higher (its largest move is O's 1.36 Å, its shortest new contact is O–O at 1.19 Å and its highest filled level lies about 1.1 eV above the valence band); the same site from a starting structure with an anion in the empty site, 1.18 eV higher (its largest move is O's 1.64 Å, its shortest new contact is O–O at 1.33 Å and its highest filled level lies about 1.5 eV above the valence band); the same site from the undistorted crystal, 1.23 eV higher; the same site from a starting structure with an anion in the empty site, 1.30 eV higher; the same site from a starting structure with bonded anions, 1.83 eV higher."]}, "run_times": {"this_property": ["The learned potential PET-OMat, relaxations of a supercell with a vacancy (107 atoms, 1 defect position): 2.6 min on 16 vCPUs (Intel Xeon).", "r²SCAN relaxation in a fixed cell, 25 runs (6 k-points): from 30 s (108 atoms, 6 steps) to 4.0 min (107 atoms, spin-polarised, 22 steps) on 16 vCPUs (AMD EPYC), summing to 43 min.", "r²SCAN single point, 28 runs (107 atoms, spin-polarised): from 33 s (6 k-points) to 69 s (12 k-points) on 16 vCPUs (AMD EPYC), summing to 20 min.", "r²SCAN single point, 2 runs (18 atoms): 12 s (36 k-points) and 23 s (72 k-points) on 4 vCPUs (AMD EPYC).", "Together these used 18 vCPU-hours.", "Its runs, timed or not, include those on the perfect crystal, but not any shared ones behind its element's energy."]}}